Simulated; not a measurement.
{"formula": "Cs3IO5", "space_group": "Cmcm", "property": "point defect", "of": {"defect": "Na on Cs's site", "site": ["Cs", "4c", 0, 0.2008, 0.25]}, "method": {"name": "r²SCAN supercell at one k-point, searched from several starting structures in PBEsol, corrected for its size, and set against HSE06's band edges", "program": "VASP 6.6.1, with our DFT code for the band edges and the permittivity, and pydefect 0.10.1 for the correction"}, "notes": ["The remaining notes are on the crystal's structure and ground state.", "The gap in r²SCAN is typically 20 to 30% too narrow, by our tests."], "caution": "Some of these results are doubtful; see the notes after them.", "structure": {"cell": {"a": 9.696, "b": 8.817, "c": 9.321}, "sites": [["Cs", "4c", 0, 0.2008, 0.25], ["Cs", "8e", 0.2711, 0, 0], ["I", "4c", 0, 0.7415, 0.25], ["O", "4c", 0, 0.5339, 0.25], ["O", "8f", 0, 0.1685, 0.5722], ["O", "8g", 0.1921, 0.7481, 0.25]], "relaxed_in": "r²SCAN", "starting_structure": "a calculated one from the Materials Cloud three-dimensional crystals database, as copied in the data set Massive Atomic Diversity"}, "values": {"stable_charges": null, "transition_levels": null, "formation_energy_with_fermi_level_at_valence_band_top_eV": null, "formation_energy_with_fermi_level_in_mid_gap_eV": null}, "ground_state": {"method": "r²SCAN", "program": "our DFT code", "energy_above_hull_meV_per_atom": 0, "magnetic_order": "none"}, "notes_on_the_results": {"notes": ["Charges from +2 to −4 were calculated, in a supercell of 54 atoms whose images lie 9.7 Å apart. There, at one mean-value k-point, away from Γ, VASP relaxed 28 defect structures with PBEsol, and then, with r²SCAN, the best at each charge that the defect held. A relaxation stops, often at its first step in the second functional, once it is predicted to gain under 4 meV more in the first or 8 meV in the second, and that gain is counted. One that runs out of steps may have up to 50 meV left. The size correction (after Kumagai and Oba) uses a static permittivity of 7.9 to 9.3 by axis. Of two sites it is on the one that is lowest at a charge of 0, by 0.12 eV in PBEsol. Its other charges were started only there, and on another site its levels may differ.", "The band edges are HSE06's, by our DFT code, 4.0 eV apart. Aligned by the mean electrostatic potential, HSE06's valence-band top lies 0.86 eV below r²SCAN's, and its conduction-band bottom 0.34 eV above r²SCAN's, whose gap is 2.77 eV with the supercell's settings. These values leave out spin–orbit coupling, which hardly changes the ground state's gap. Unless it is said below, a deep level stays put while those edges move, so its depth changes by that edge's shift.", "The defect's levels aren't settled, since at a charge of +2 a run didn't finish or didn't settle, and at a charge of −4 the whole cell rearranged. Started from the same rearrangement, the perfect supercell gains nothing that matters in PBEsol, so the rearrangement is the defect's own, and reaches too far for this cell.", "The study goes on without counting those runs of the defect, so none of the numbers below is settled. That leaves no calculated state at a charge of +2 and −4, though one there may be stable. It may lie far lower, so any formation energy below may be far too high, and any charge beyond those that were calculated is a guess. As the Fermi level rises through the gap, the defect's charge goes from +1 to 0, then −1, then −2, then −3. (+1/0) lies 0.99 eV above the valence-band top and 2.99 eV below the conduction-band bottom: its hole traps itself on a pair of O that were 2.59 Å apart. That comes from the closed shell's own orbital, counted from the band edge, which avoids the self-interaction that spreads such a carrier. This level moves with that edge, so HSE06's shift is no part of its depth. This study doesn't try the perfect crystal, which may trap a hole as deeply by itself. (0/−1) lies 3.00 eV above the valence-band top and 0.98 eV below the conduction-band bottom. (−1/−2) lies 3.26 eV above the valence-band top and 0.71 eV below the conduction-band bottom. (−2/−3) lies 3.58 eV above the valence-band top and 0.39 eV below the conduction-band bottom.", "At a charge of 0, it has 3 O at 2.23 to 2.30 Å, where Cs had 5 O at 2.94 to 3.02 Å (of which 2 O are now 3.80 to 3.91 Å away), and lies 1.2 Å off the site. At a charge of −1, with one unpaired electron and 95% of the atoms' spin on four O and one I, it has 3 O at 2.21 to 2.27 Å, where Cs had 5 O at 2.94 to 3.02 Å (of which 2 O are now 3.89 to 4.11 Å away), and lies 1.2 Å off the site, and one O atom has moved 0.8 Å off its site. At a charge of −2, with two unpaired electrons, it has 3 O at 2.23 to 2.29 Å, where Cs had 5 O at 2.94 to 3.02 Å (of which 2 O are now 3.70 to 4.04 Å away), and lies 1.1 Å off the site, and one O atom has moved 0.8 Å off its site. At a charge of −3, with one unpaired electron and 94% of the atoms' spin on four O and one I, it has 3 O at 2.21 to 2.27 Å, where Cs had 5 O at 2.94 to 3.02 Å (of which 2 O are now 3.67 to 4.05 Å away), and lies 1.1 Å off the site, and 2 O atoms have moved 0.7 to 0.9 Å off their sites. At a charge of +1 the defect has the trapped hole. It is shared by two O, which close from 2.59 to 2.28 Å and hold 46% and 44% of its orbital. Farther out, one Na at 5.85 Å moves most, by 1.37 Å.", "Formation energy, not settled: 1.16 eV with the Fermi level in mid-gap (0.17 eV at the valence-band top and −0.93 eV at the conduction-band bottom), with chemical potentials, counted from the elements at 0 K, of −2.05 eV for Na and −1.61 eV for Cs, in equilibrium with solid Cs₅IO₆ (structure by analogy), solid CsI from the Materials Project and solid Na₅IO₆ from the Materials Project. By these energies the crystal can't form from I₂ and O₂ at 1000 K and 1 bar (−1.06 eV for I and −1.10 eV for O), so the growth that needs the least of those gases is taken, whether or not it is the best. Where the energy is below zero, the defect would form until it had moved the Fermi level.", "At a charge of +1 the defect can capture an electron from the conduction-band bottom, which frees 2.99 eV. Its luminescence isn't settled, since its levels aren't, so these numbers are only for information. The atoms then move, by 12.7 amu^½ Å in mass-weighted distance, and give 1.32 eV to phonons, so the emission peaks at 1.66 eV. Of that relaxation, 0.41 eV is the correction for the cell's size, mostly for the ions' polarisation beyond it. The motion and its forces are only those within the cell. By the forces that set off that motion, the phonons' mean energy is 56 meV, and so the Huang–Rhys factor is 24. That makes the band 0.64 eV wide at half its height in the cold, and 0.72 eV at 300 K. The two states' parabolas cross 0.52 eV up, which is the classical barrier to capture without light. Any error in HSE06's gap passes into these energies.", "At a charge of +2, −3 and −4 at least one starting structure didn't settle, or rearranged the whole cell, and is left out.", "These further numbers aren't settled. A state at a charge of −4 isn't counted, since the whole cell rearranged. If it is counted, then by r²SCAN's own states, at 0, −1, −2, −3 and −4, without the trapped one, (−3/−4) lies 0.19 eV below the conduction-band bottom.", "Each charge's spin was chosen at a k-point that splits degenerate levels, and in PBEsol unless another came close there, so a higher one may be the true one. An electron that might trap itself beside it wasn't sought. This Na has its usual valence at a charge of 0, so at −2 and −3 the last electrons may be trapped on the host's atoms beside it. Only the nearest neighbours are listed, so longer bonds may be left out."], "on_the_method": {"known_error": "This sort of defect wasn't checked systematically, but donors' levels deeper than 0.1 eV were 0.4 eV from measured ones on average, and anion vacancies' 0.6 eV; formation energies were 0.5 eV off for Schottky and Frenkel pairs, nearly all in halides, and a like calculation of neutral oxygen vacancies was 0.8 eV off."}}, "run_times": {"this_property": ["Our DFT code, r²SCAN single point (18 atoms, 32 k-points): 17 s on 4 vCPUs (AMD EPYC).", "Our DFT code, HSE06 single point (18 atoms, 32 k-points): 71 s on 16 vCPUs (AMD EPYC).", "Our DFT code, r²SCAN single point with band energies (18 atoms, 64 k-points, bands at 4 k-points): 28 s on 4 vCPUs (AMD EPYC).", "Our DFT code, r²SCAN DFPT Γ-point phonons, permittivity and Born charges with their ground state (18 atoms, 36 k-points, further k-points of its own for the field's response): 55 s on 16 vCPUs (Intel Xeon).", "pydefect, finite-size charge corrections, 40 runs: 2 to 3 s each on 4 vCPUs, summing to 84 s.", "Its runs, timed or not, include those on the perfect crystal, and any on an element, but not those behind its hull of competing phases."]}}